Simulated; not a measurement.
{"formula": "Mg5Rh2Pt", "space_group": "Pbam", "property": "plasma frequency and Fermi velocity", "method": {"name": "r²SCAN", "program": "The DFT code and BoltzTraP2 26.3.1", "known_error": "In our tests on 28 metals, its plasma frequencies missed the measured ones by 13% in the median and were mostly too high, most of all in the magnets Fe and FeSn, at 1.7 and 2.6 times the measured."}, "notes": ["BoltzTraP2 interpolated the bands from 2424 irreducible k-points. The sums over the Fermi surface are at 300 K, without spin–orbit coupling. The plasma frequency is Drude's, unscreened. All electrons are taken to have one mean free path λ, which isn't calculated. Correlations that make electrons heavier are left out."], "structure": {"cell": {"a": 5.51, "b": 10.777, "c": 4.365}, "sites": [["Mg", "2a", 0, 0, 0], ["Mg", "4g", 0.1141, 0.2648, 0], ["Mg", "4h", 0.174, 0.608, 0.5], ["Rh", "4h", 0.1656, 0.8632, 0.5], ["Pt", "2c", 0, 0.5, 0]], "relaxed_in": "r²SCAN", "starting_structure": "a calculated one from the Alexandria database"}, "values": {"plasma_frequency_eV": 3.68, "rms_fermi_velocity_1e5_m_per_s": 4.35, "resistivity_times_mean_free_path_1e-16_ohm_m2": 18.3, "lowest_plasma_frequency_eV": 3.34, "highest_plasma_frequency_eV": 3.91, "resistivity_times_mean_free_path_along_best_axis_1e-16_ohm_m2": 16.5, "resistivity_times_mean_free_path_along_worst_axis_1e-16_ohm_m2": 19.6}, "ground_state": {"method": "r²SCAN", "program": "dft", "energy_above_hull_meV_per_atom": 39, "magnetic_order": "none"}, "notes_on_the_results": {"notes": ["The plasma frequency is 3.91 eV along b, 3.76 along c and 3.34 along a, with a root mean square of 3.68. On their own k-mesh, these sums have 0.44 states per eV and atom at the Fermi level.", "The resistivity times λ is 16.5 × 10⁻¹⁶ Ω m² along b, 19.0 along c and 19.6 along a, with a harmonic mean of 18.3."]}, "run_times": {"this_property": ["r²SCAN single point with band energies, 11 runs (16 atoms, 180 k-points): from 13 s (bands at 150 k-points) to 64 s (bands at 808 k-points) on 16 vCPUs, summing to 5.6 min.", "BoltzTraP2, band interpolation and Boltzmann transport, 5 runs (16 atoms): from 5 s (7 bands, 64 irreducible k-points) to 54 s (8 bands, 2,424 irreducible k-points) on 4 vCPUs (AMD EPYC), summing to 84 s.", "Together these used 95 vCPU-minutes."]}}